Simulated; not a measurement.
{"formula": "C20H24CoN14O4", "space_group": "P-1", "property": "orbital make-up of the electronic states", "method": {"name": "r²SCAN+rVV10, with Löwdin's projections of the states", "program": "our DFT code", "known_error": "In our tests on 61 crystals, our DFT code and VASP agreed within 0.05 eV on a centre and 1 point on a share nine times in ten, but another choice of orbitals often changes a share by 10 to 60% of itself, and typically moves a centre by 0.1 eV, or by 0.3 for an early metal's d and 0.7 for a metal's p."}, "notes": ["Our DFT code projects the states on free atoms' orbitals, made orthogonal by Löwdin's method, and our own script averages over energy, so counts and shares are approximate.", "A shell's centre is the mean energy of the middle 80% of its filled states, over all its element's atoms, and its marks are the means around their 10% and 90% points. Its count includes its share of the bonds, so a formally empty shell has one too.", "Energies are from the valence-band top, and states are counted down to −12 eV. A shell may have gaps between its marks, so its centre is a mean and needn't be a level. Weight in a distant band can pull a mark far out, and the centre too.", "The shares of the highest filled and the lowest empty state are means over any states that are degenerate with them. Those within 0.3 eV can differ, since a flatter band nearby can outweigh that state.", "The rest of the states lies in shells that aren't named, such as most elements' outer s, or in no orbital, as between the atoms. Most metals' empty p shells aren't projected on, so their neighbours' counts and shares take in part of that weight.", "The remaining notes are on the crystal's structure and ground state.", "Without a U, the gap in r²SCAN+rVV10 of a compound with moments on an open d shell can be several times too narrow.", "r²SCAN+rVV10 can choose the wrong magnetic order, or give one to a crystal that really has none."], "caution": "Some of these results are doubtful; see the notes after them.", "structure": {"cell": {"a": 7.594, "b": 8.469, "c": 9.864, "alpha": 70.78, "beta": 84.66, "gamma": 77.5}, "sites": [["Co", "1a", 0, 0, 0], ["C", "2i", 0.1007, 0.7754, 0.7928], ["C", "2i", 0.1221, 0.2879, 0.0706], ["C", "2i", 0.2125, 0.4785, 0.1893], ["C", "2i", 0.2382, 0.4696, 0.4427], ["C", "2i", 0.3027, 0.4033, 0.3319], ["C", "2i", 0.3199, 0.4024, 0.5747], ["C", "2i", 0.4486, 0.266, 0.3555], ["C", "2i", 0.4442, 0.7951, 0.2641], ["C", "2i", 0.4684, 0.2672, 0.5977], ["C", "2i", 0.4676, 0.8014, 0.5128], ["O", "2i", 0.0378, 0.1284, 0.5786], ["O", "2i", 0.1318, 0.142, 0.8241], ["N", "2i", -0.006, 0.1964, 0.0915], ["N", "2i", 0.039, 0.673, 0.741], ["N", "2i", 0.1029, 0.3665, 0.1693], ["N", "2i", 0.2505, 0.8953, 0.1016], ["N", "2i", 0.2722, 0.8725, 0.2405], ["N", "2i", 0.4023, 0.8373, 0.0429], ["N", "2i", 0.4726, 0.2267, 0.8569], ["H", "2i", 0.0174, 0.2033, 0.4808], ["H", "2i", 0.0818, 0.88, 0.3751], ["H", "2i", 0.1185, 0.151, 0.7228], ["H", "2i", 0.1246, 0.6015, 0.181], ["H", "2i", 0.1246, 0.5762, 0.4243], ["H", "2i", 0.2132, 0.8341, 0.7447], ["H", "2i", 0.2289, 0.2971, -0.0109], ["H", "2i", 0.2504, 0.1616, 0.8367], ["H", "2i", 0.2712, 0.4575, 0.6591], ["H", "2i", 0.3103, 0.4964, 0.0999], ["H", "2i", 0.3536, 0.9077, 0.4949], ["H", "2i", 0.4949, 0.2115, 0.2698]], "relaxed_in": "r²SCAN+rVV10", "starting_structure": "a measured one from the Crystallography Open Database"}, "values": {"filled_shells": {"Co 3d": {"electrons_per_atom": 7.2, "centre_eV": -1.73, "lower_mark_eV": -5.0, "upper_mark_eV": -0.1}, "C 2p": {"electrons_per_atom": 2.7, "centre_eV": -5.82, "lower_mark_eV": -10.6, "upper_mark_eV": -2.0}, "O 2p": {"electrons_per_atom": 5.0, "centre_eV": -5.22, "lower_mark_eV": -9.1, "upper_mark_eV": -2.5}, "N 2p": {"electrons_per_atom": 3.3, "centre_eV": -5.08, "lower_mark_eV": -10.7, "upper_mark_eV": -2.2}, "H 1s": {"electrons_per_atom": 0.6, "centre_eV": -7.13, "lower_mark_eV": -10.4, "upper_mark_eV": -4.1}}, "shares_within_0.3_eV_of_the_valence_band_top_percent": {"Co 3d": 79, "N 2p": 13, "C 2p": 2, "O 2p": 1, "the rest": 5}, "shares_within_0.3_eV_of_the_conduction_band_bottom_percent": {"Co 3d": 89, "N 2p": 4, "O 2p": 3, "C 2p": 2, "the rest": 1}, "shares_of_the_highest_filled_state_percent": {"Co 3d": 88, "N 2p": 6, "C 2p": 4, "O 2p": 1, "the rest": 1}, "shares_of_the_lowest_empty_state_percent": {"Co 3d": 88, "N 2p": 4, "C 2p": 3, "O 2p": 3, "the rest": 1}, "other_spins_edge_below_the_valence_band_top_eV": 0.24, "other_spins_edge_above_the_conduction_band_bottom_eV": 0.99, "top_and_bottom_have_opposite_spins": false}, "ground_state": {"method": "r²SCAN+rVV10", "program": "our DFT code", "energy_above_hull_meV_per_atom": 216, "magnetic_order": "ferromagnetic", "kind_of_order_is_decided_in_this_method": false}, "notes_on_the_results": {"notes": ["What a shell has below the lowest energy that is counted, as in the 2s bands of N, O and F, is left out, so its count can be short. That limit may run through a band here, so the marks and centres of C 2p, N 2p and H 1s may depend on it.", "The remaining notes are on the crystal's structure and ground state.", "Its volume ends 6% smaller than in the measured structure from which it began. The calculation leaves out thermal and zero-point expansion.", "The magnetic order is undecided, since the lowest states are too close to rank with confidence. The spins lie 7.6 Å or more apart and hardly couple, so they would be paramagnetic at all but the lowest temperatures."]}, "run_times": {"this_property": ["Our DFT code, r²SCAN+rVV10 single point with density of states (63 atoms, 48 k-points, 336-point k-mesh for the density of states, spin-polarised): 8.7 min on 16 vCPUs (AMD EPYC)."]}}